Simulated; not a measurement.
{"formula": "Cu3TiTe4", "space_group": "P-43m", "property": "orbital make-up of the electronic states", "method": {"name": "r²SCAN+rVV10, with Löwdin's projections of the states", "program": "our DFT code", "known_error": "In our tests on 61 crystals, our DFT code and VASP agreed within 0.05 eV on a centre and 1 point on a share nine times in ten, but another choice of orbitals often changes a share by 10 to 60% of itself, and typically moves a centre by 0.1 eV, or by 0.3 for an early metal's d and 0.7 for a metal's p."}, "notes": ["Our DFT code projects the states on free atoms' orbitals, made orthogonal by Löwdin's method, and our own script averages over energy, so counts and shares are approximate.", "A shell's centre is the mean energy of the middle 80% of its filled states, over all its element's atoms, and its marks are the means around their 10% and 90% points. Its count includes its share of the bonds, so a formally empty shell has one too.", "Energies are from the Fermi level, and states are counted down to −12 eV, or −17 for Ti 3d, Te 5s and Te 5p. A shell may have gaps between its marks, so its centre is a mean and needn't be a level. Weight in a distant band can pull a mark far out, and the centre too.", "Densities of states are of both spins, and are converged to about 5%, except beside narrow peaks and in dips. Those at the Fermi level are averaged over about 0.1 eV, so beside a steep edge they take in its tail.", "The rest of the states lies in shells that aren't named, such as most elements' outer s, or in no orbital, as between the atoms. Most metals' empty p shells aren't projected on, so their neighbours' counts and shares take in part of that weight.", "These states are calculated without spin–orbit coupling, which would split Te 5p."], "values": {"filled_shells": {"Cu 3d": {"electrons_per_atom": 9.7, "centre_eV": -2.5, "lower_mark_eV": -3.5, "upper_mark_eV": -1.2}, "Ti 3d": {"electrons_per_atom": 2.9, "centre_eV": -1.67, "lower_mark_eV": -5.2, "upper_mark_eV": -0.2}, "Te 5s": {"electrons_per_atom": 1.8, "centre_eV": -11.06, "lower_mark_eV": -11.7, "upper_mark_eV": -7.0}, "Te 5p": {"electrons_per_atom": 4.5, "centre_eV": -2.61, "lower_mark_eV": -4.6, "upper_mark_eV": -0.5}}, "states_at_the_fermi_level_per_eV_per_atom": 0.86, "mean_states_per_eV_per_atom_in_ranges_from_the_fermi_level": {"−1.5 to 0 eV": 1.03, "−0.3 to 0 eV": 1.07, "0 to 0.3 eV": 0.42, "0 to 1.5 eV": 0.085}, "shares_at_the_fermi_level_percent": {"Te 5p": 54, "Cu 3d": 24, "Ti 3d": 18, "the rest": 4}, "states_at_the_fermi_level_per_eV_per_atom_of_its_element": {"Cu 3d": 0.55, "Ti 3d": 1.2, "Te 5s": 0.006, "Te 5p": 0.92}}, "structure": {"cell": {"a": 5.859}, "sites": [["Cu", "3c", 0, 0.5, 0.5], ["Ti", "1b", 0.5, 0.5, 0.5], ["Te", "4e", 0.2394, 0.2394, 0.2394]], "relaxed_in": "r²SCAN+rVV10", "starting_structure": "a calculated one, made by putting other elements into a structure from the Materials Project or the Crystallography Open Database and relaxing it with the learned potential PET-OMat"}, "ground_state": {"method": "r²SCAN+rVV10", "program": "our DFT code", "energy_above_hull_meV_per_atom": 10, "magnetic_order": "none"}, "notes_on_the_results": {"notes": ["Within 1.5 eV of the Fermi level the density of states, per eV and atom and averaged over about 0.1 eV, is highest (1.65) at −1.40 eV. Unaveraged, it is under 0.002, as in a gap or a very light band, from about +0.29 to +1.49 eV."]}, "run_times": {"this_property": ["Our DFT code, r²SCAN+rVV10 single point with density of states (8 atoms, 6×6×6 k-mesh, 11×11×11 k-mesh for the density of states): 43 s on 4 vCPUs (AMD EPYC)."]}}